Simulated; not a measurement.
{"formula": "In3AsO7", "space_group": "C222_1", "property": "phonon spectrum", "method": {"name": "harmonic phonons by finite displacements in r²SCAN", "program": "Our DFT code for the forces and phonopy 4.13 for the interpolation, with our own scripts for the force constants and sums", "known_error": "In our tests of r²SCAN, 11 of 136 crystals with a measured structure had an imaginary mode, and in 7 crystals whose lowest mode was at 20i to 73i cm⁻¹, VASP's lay within 9 cm⁻¹ of it."}, "notes": ["The force constants are from frozen waves at 6 distinct wavevectors, on a superlattice that is at least 12 Å across.", "The LO–TO splitting is from Born charges and ε∞ found by perturbation theory in our DFT code with r²SCAN.", "The optical frequencies at Γ are without the shift of the longitudinal modes.", "The zone's boundary is listed only where a wave doubles the cell.", "The dispersion's lines are in the reciprocal axes of the conventional cell, and run from Γ up to the wave that doubles the primitive cell. A point with * is interpolated, which is least sure for the lowest branches, and can make a real mode imaginary. At ζ = 0 the longitudinal modes have their shift for that direction.", "A negative frequency is an imaginary one.", "Wavevectors q are in the reciprocal axes of the conventional cell. After ≡ comes the shortest equivalent one.", "The remaining notes are on the crystal's structure and ground state.", "The gap of an oxide of Zn, Cd, In or tetravalent Sn in r²SCAN is often half the real one."], "caution": "Some of these results are doubtful; see the notes after them.", "values": {"has_imaginary_modes": true, "most_imaginary_frequency_cm-1": -73, "most_imaginary_at": "q = (1, 0, 0) ≡ (0, 1, 0)", "highest_frequency_cm-1": 861, "optical_frequencies_at_gamma_cm-1": [46, 52, 53, 97, 97, 115, 122, 127, 132, 141, 152, 156, 178, 184, 192, 196, 200, 207, 214, 215, 220, 223, 260, 261, 295, 307, 327, 332, 342, 383, 383, 389, 398, 399, 400, 407, 410, 412, 419, 439, 442, 446, 461, 481, 484, 523, 524, 530, 536, 556, 558, 559, 574, 577, 627, 643, 649, 660, 675, 693, 752, 804, 860], "highest_longitudinal_frequency_at_gamma_cm-1": 861, "frequencies_at_zone_boundary_cm-1": {"q = (1, 0, 0) ≡ (0, 1, 0)": [-73, 46, 62, 91, 100, 107, 109, 113, 118, 122, 136, 142, 148, 151, 156, 159, 166, 171, 180, 192, 202, 205, 214, 225, 258, 260, 267, 288, 308, 308, 341, 357, 372, 377, 384, 388, 392, 402, 407, 410, 426, 427, 430, 434, 442, 484, 489, 503, 520, 534, 539, 543, 547, 555, 573, 573, 577, 593, 638, 654, 701, 729, 739, 739, 807, 854], "q = (1/2, 1/2, 0)": [-56, 54, 64, 80, 89, 90, 98, 100, 115, 129, 135, 143, 150, 156, 160, 161, 175, 179, 189, 192, 198, 220, 223, 233, 238, 246, 255, 303, 306, 311, 328, 356, 362, 375, 387, 396, 397, 406, 418, 423, 427, 438, 452, 452, 463, 482, 486, 498, 510, 524, 531, 547, 557, 563, 565, 584, 586, 599, 641, 662, 669, 692, 746, 748, 806, 857], "q = (1, 0, 1/2) ≡ (0, 1, 1/2)": [26, 26, 63, 63, 105, 105, 114, 114, 125, 125, 132, 132, 148, 148, 159, 159, 188, 188, 195, 195, 232, 232, 235, 235, 244, 244, 262, 262, 287, 287, 334, 334, 376, 376, 392, 392, 408, 408, 417, 417, 419, 419, 430, 430, 478, 478, 496, 496, 515, 515, 541, 541, 548, 548, 561, 561, 616, 616, 653, 653, 697, 697, 724, 724, 845, 845], "q = (1/2, 1/2, 1/2)": [37, 37, 58, 58, 98, 98, 110, 110, 116, 116, 139, 139, 151, 151, 160, 160, 177, 177, 198, 198, 217, 217, 233, 233, 251, 251, 265, 265, 296, 296, 338, 338, 370, 370, 385, 385, 392, 392, 416, 416, 436, 436, 453, 453, 478, 478, 496, 496, 517, 517, 537, 537, 552, 552, 568, 568, 616, 616, 658, 658, 687, 687, 717, 717, 846, 846], "q = (0, 0, 1/2)": [46, 46, 78, 78, 85, 85, 98, 98, 126, 126, 144, 144, 147, 147, 167, 167, 179, 179, 182, 182, 193, 193, 236, 236, 247, 247, 271, 271, 281, 281, 360, 360, 385, 385, 391, 391, 402, 402, 406, 406, 426, 426, 463, 463, 475, 475, 505, 505, 517, 517, 541, 541, 550, 550, 570, 570, 636, 636, 650, 650, 681, 681, 701, 701, 852, 852]}, "dispersion_cm-1": {"(ζ, 0, 0)": {"ζ = 0": [0, 0, 0, 52, 53, 72, 97, 97, 115, 122, 127, 132, 141, 156, 168, 184, 192, 196, 200, 207, 213, 215, 220, 223, 228, 260, 261, 301, 310, 327, 332, 342, 383, 387, 389, 398, 399, 400, 407, 410, 418, 439, 442, 446, 461, 478, 481, 515, 523, 524, 535, 536, 556, 558, 559, 574, 623, 627, 643, 649, 660, 693, 719, 752, 804, 861], "ζ = 1/2*": [-61, 63, 65, 66, 84, 85, 105, 112, 116, 123, 132, 136, 139, 152, 170, 174, 176, 185, 190, 194, 204, 205, 222, 239, 242, 245, 252, 302, 310, 317, 326, 350, 362, 378, 378, 389, 396, 405, 415, 416, 428, 435, 453, 459, 469, 487, 489, 496, 513, 518, 527, 549, 556, 560, 566, 570, 593, 605, 635, 652, 688, 712, 723, 754, 805, 858], "ζ = 1": [-73, 46, 62, 91, 100, 107, 109, 113, 118, 122, 136, 142, 148, 151, 156, 159, 166, 171, 180, 192, 202, 205, 214, 225, 258, 260, 267, 288, 308, 308, 341, 357, 372, 377, 384, 388, 392, 402, 407, 410, 426, 427, 430, 434, 442, 484, 489, 503, 520, 534, 539, 543, 547, 555, 573, 573, 577, 593, 638, 654, 701, 729, 739, 739, 807, 854]}, "(0, ζ, 0)": {"ζ = 0": [0, 0, 0, 46, 52, 53, 97, 101, 115, 122, 127, 132, 141, 152, 156, 178, 184, 192, 196, 207, 214, 215, 216, 220, 238, 260, 265, 295, 307, 327, 341, 344, 383, 383, 389, 398, 399, 407, 410, 412, 419, 439, 442, 446, 458, 461, 484, 522, 523, 529, 530, 536, 558, 559, 574, 577, 603, 628, 643, 649, 675, 693, 714, 752, 804, 860], "ζ = 1/2*": [-28, 45, 52, 60, 72, 90, 106, 109, 117, 124, 126, 137, 142, 147, 157, 174, 174, 176, 185, 185, 194, 226, 228, 235, 240, 257, 265, 293, 305, 322, 338, 348, 376, 387, 391, 397, 400, 403, 410, 412, 417, 423, 432, 445, 454, 474, 496, 503, 518, 528, 539, 550, 551, 566, 572, 572, 576, 598, 644, 655, 684, 720, 724, 747, 806, 857], "ζ = 1": [-73, 46, 62, 91, 100, 107, 109, 113, 118, 122, 136, 142, 148, 151, 156, 159, 166, 171, 180, 192, 202, 205, 214, 225, 258, 260, 267, 288, 308, 308, 341, 357, 372, 377, 384, 388, 392, 402, 407, 410, 426, 427, 430, 434, 442, 484, 489, 503, 520, 534, 539, 543, 547, 555, 573, 573, 577, 593, 638, 654, 701, 729, 739, 739, 807, 854]}, "(0, 0, ζ)": {"ζ = 0": [0, 0, 0, 46, 52, 53, 97, 97, 115, 122, 127, 132, 141, 152, 156, 178, 185, 194, 196, 200, 207, 214, 215, 220, 223, 260, 261, 295, 307, 332, 342, 342, 383, 389, 390, 399, 400, 407, 410, 412, 419, 439, 442, 445, 455, 481, 484, 522, 524, 530, 536, 538, 556, 558, 566, 577, 627, 637, 643, 649, 660, 675, 694, 752, 828, 860], "ζ = 1/4*": [39, 43, 49, 58, 67, 81, 96, 97, 116, 122, 129, 140, 147, 150, 158, 175, 177, 186, 188, 201, 205, 214, 217, 227, 228, 252, 261, 277, 294, 320, 350, 351, 385, 386, 393, 395, 400, 401, 406, 413, 417, 436, 453, 457, 464, 478, 488, 518, 524, 526, 529, 544, 553, 554, 567, 574, 631, 637, 645, 653, 666, 679, 690, 734, 838, 859], "ζ = 1/2": [46, 46, 78, 78, 85, 85, 98, 98, 126, 126, 144, 144, 147, 147, 167, 167, 179, 179, 182, 182, 193, 193, 236, 236, 247, 247, 271, 271, 281, 281, 360, 360, 385, 385, 391, 391, 402, 402, 406, 406, 426, 426, 463, 463, 475, 475, 505, 505, 517, 517, 541, 541, 550, 550, 570, 570, 636, 636, 650, 650, 681, 681, 701, 701, 852, 852]}}, "density_of_states": {"bin_width_cm-1": 50, "percent_of_modes": [2, 7, 11, 10, 9, 5, 4, 9, 9, 6, 8, 6, 3, 4, 3, 0, 2, 1], "percent_imaginary": 0.5}, "mean_frequency_cm-1": null, "zero_point_energy_meV_per_atom": null, "vibrational_entropy_J_per_K_mol_atoms": null, "isochoric_heat_capacity_J_per_K_mol_atoms": null}, "structure": {"cell": {"a": 7.125, "b": 9.996, "c": 7.019}, "sites": [["In", "4a", 0.0196, 0, 0], ["In", "8c", 0.2379, 0.2652, 0.7522], ["As", "4a", 0.5015, 0, 0], ["O", "4b", 0, 0.1286, 0.25], ["O", "4b", 0, 0.5493, 0.25], ["O", "4b", 0, 0.86, 0.25], ["O", "8c", 0.1825, 0.3738, 0.0256], ["O", "8c", 0.1903, 0.3768, 0.4775]], "relaxed_in": "r²SCAN", "starting_structure": "a calculated one from the Alexandria database"}, "ground_state": {"method": "r²SCAN", "program": "our DFT code", "energy_above_hull_meV_per_atom": 25, "magnetic_order": "none"}, "notes_on_the_results": {"notes": ["There are imaginary modes at 2 of the 6 wavevectors that were calculated. The lowest calculated mode is 73i cm⁻¹ at the zone-boundary point q = (1, 0, 0) ≡ (0, 1, 0). It has 68% of its kinetic energy on O and 32% on In. O moves furthest. So the crystal would distort at 0 K, unless zero-point motion prevents it. Heat can make such a structure stable, which harmonic phonons can't show.", "The sums over the modes don't count as values, since they need every mode to be real. With every imaginary mode, which is 0.5% of all, taken as a real one of the same size, the sums over the zone give a mean frequency of 363 cm⁻¹, a zero-point energy of 67.4 meV per atom, and at 298 K an entropy of 20.2 and a heat capacity of 18.9 J/(K·mol of atoms). The lowest gap in the spectrum runs from 754 to 804 cm⁻¹."]}, "run_times": {"this_property": ["Our DFT code, r²SCAN single point (22 atoms, 128 k-points): 41 s on 4 vCPUs (AMD EPYC).", "Our DFT code, r²SCAN single point, 157 runs: from 14 s (22 atoms, 128 k-points) to 41 s (44 atoms, 64 k-points) on 16 vCPUs (AMD EPYC), summing to 75 min.", "Our DFT code, r²SCAN DFPT permittivity and Born charges with their ground state (22 atoms, 60 k-points, further k-points of its own for the field's response): 2.1 min on 4 vCPUs (AMD EPYC 9R45).", "phonopy, phonon spectrum and thermal properties from given force constants (22 atoms): 12 s on 4 vCPUs (Intel Xeon).", "phonopy, phonon density of states from given force constants (22 atoms): 4 s on 4 vCPUs (Intel Xeon).", "phonopy, phonon dispersion from given force constants (22 atoms): 2 s on 4 vCPUs (Intel Xeon).", "Together these used 20 vCPU-hours."]}}